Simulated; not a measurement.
{"formula": "KMgCoH6", "space_group": "P312", "property": "Bader charges", "method": {"name": "r²SCAN, with Bader's analysis of the density", "program": "our DFT code", "known_error": "In our tests on over 100 crystals, our DFT code's and VASP's mean charges of an element differed by 0.01 e in the median, and by about 0.3 e at most, in perchlorates, where our DFT code's match a calculation with all the electrons."}, "notes": ["A Bader charge is not an oxidation state: in a salt it's usually smaller, and in an alloy it also counts how the atoms share the space.", "Our own script averages the atoms' charges, and gives any maximum of the density on a bond between two like atoms of a non-metal or metalloid to those atoms.", "The remaining notes are on the crystal's structure and ground state.", "The gap in r²SCAN is typically 20 to 30% too narrow, by our tests."], "structure": {"cell": {"a": 4.62, "c": 5.619}, "sites": [["K", "1a", 0, 0, 0], ["Mg", "1d", "1/3", "2/3", 0.5], ["Co", "1f", "2/3", "1/3", 0.5], ["H", "6l", 0.4053, 0.0714, 0.6669]], "relaxed_in": "r²SCAN", "starting_structure": "a calculated one from the Alexandria database"}, "values": {"mean_charges_e": {"K": 0.84, "Mg": 1.67, "Co": 0.41, "H": -0.49}, "mean_basin_volumes_Å3": {"K": 22.3, "Mg": 6.0, "Co": 12.2, "H": 10.3}}, "ground_state": {"method": "r²SCAN", "program": "our DFT code", "energy_above_hull_meV_per_atom": 0, "magnetic_order": "none"}, "run_times": {"this_property": ["Our DFT code, r²SCAN single point with Bader charges (9 atoms, 448 k-points): 16 s on 4 vCPUs (Intel Xeon)."]}}